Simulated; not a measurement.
{"material": "amorphous SiO₂/largely crystalline HfO₂ with an oxide layer of 50% C and 50% Dy", "family": "dipole layers between amorphous silica and largely crystalline hafnia", "design": {"dopant": "Dy", "codopant": "C", "share": 50}, "added_cations_1e14_per_cm2": {"C": 3.63, "Dy": 3.63}, "method": "Learned potentials made this structure. NEP89 quenched the two films, and PET-MAD relaxed them, and then, with every mass set to 25 u, melted the middle of the stack at 5000 K, held it at 3200 K for 4.5 ps, cooled it to 1400 K in 9 ps and then to 100 K, and relaxed it. r²SCAN in our DFT code at 500 eV (PAW, Γ point, dipole correction) then relaxed it for up to 12 steps, towards 0.12 eV/Å. Atoms tagged 0 stayed where the potentials put them, and those tagged 2 moved as one body. The undoped stacks' and crystalline oxides' values were calculated beforehand in our DFT code, with the same PAW files. A threshold shift is the vacuum step of a blank, which is the same stack with a layer of HfO₂, less this stack's. The learned potential is poor for open 4f shells, so it melted Y in place of Dy, and only the DFT relaxation tells the two apart. There Dy is trivalent, with its 4f electrons held in the core, so their levels are left out of the gap. In trials with C alone, no chain of bonds joined the silica to the hafnia in 12 of 16 cells. The shift of such a cell is that of two separate faces with the oxide between them, and not of a bonded gate stack. About half of the carbon was free CO₂.", "check_against_measurements": "This method missed its check: for six elements, differences between mean shifts were 0.32 V off, where 0.25 was allowed and predicting no change gives 0.44. That supports a large change's direction, and not its size. The other quantities are unchecked. No measured shift was compared for C. Measured with Dy alone, in other stacks: about −0.25 V from a 1 nm cap, of which an unknown share reached the interface (Van Elshocht et al., Journal of Vacuum Science and Technology B 27, 209, 2009).", "limits": "There is no silicon channel, gate metal or fixed charge, and the layer was put at the interface by hand. The potentials have no explicit long-range electrostatics. PET-MAD's energies favour large dipoles more than r²SCAN's do, so it probably exaggerates differences between layers. The slab's free faces can set its gap. The melt's height is fixed by an assumed volume for each oxide, which the added thickness mostly repeats.", "note": "This is one small glass. Its step scatters from glass to glass by 0.6 to 1.2 V, depending on the layer, so only the mean of many is a prediction. A state's shares are as our DFT code divides it among the atoms, and another division would give other shares.", "caution": "Some of these results are doubtful; see the notes after them.", "zero_of_the_shifts": "The blank only adds HfO₂ to HfO₂, which should shift nothing, yet its vacuum step lies 0.26 ± 0.05 V from that of the stack with no layer, for an unknown cause. So the zero of these shifts is unsure by about that much, and those from the blank were mostly more negative than the measured ones.", "threshold_shift_of_all_cells_V": {"mean": -0.302, "standard_error": 0.087, "cells": 124, "mean_from_the_stack_with_no_layer": -0.033}, "r2SCAN": {"vacuum_step_hafnia_less_silica_eV": -0.603, "slab_gap_eV": 4.349, "highest_filled_state_shares": {"O": 0.95, "Si": 0.0, "Hf": 0.05, "C": 0.0, "Dy": 0.0}, "lowest_empty_state_shares": {"O": 0.4, "Si": 0.0, "Hf": 0.49, "C": 0.07, "Dy": 0.03}, "threshold_shift_V": -0.89, "largest_force_left_eV_per_angstrom": 0.11, "dopants": {"C": {"effective_coordination_number": 2.85, "oxygen_bond_angstrom": 1.278, "share_of_its_oxygens_on_Si": 0.08, "share_of_its_oxygens_on_Hf": 0.42}, "Dy": {"effective_coordination_number": 5.1, "oxygen_bond_angstrom": 2.243, "share_of_its_oxygens_on_Si": 0.3, "share_of_its_oxygens_on_Hf": 0.4}}, "Si_O_Si_bridges": 45, "oxygens_on_one_Si": 6, "O_O_bonds": 0}, "HSE06_on_that_structure": {"vacuum_step_hafnia_less_silica_eV": -0.685, "slab_gap_eV": 5.487}, "structure_from_the_learned_potentials": {"cell_angstrom": [10.5, 10.5, 30.0], "elements": "O Si Si O O Si Si O O Si O O Si O O O O O Si O O O O O O O O O Si O O Si O O O Si Si O O O Si O O O Si O O Si O O Si Si Si O Si O O O O Si O O Si Si Si O Si Si O O O O Hf Hf O Hf Hf O O O Hf Hf O O O O O O O O O O Hf O O O Hf Hf Hf O O O O O O Hf O Hf O O O O O O O O O Hf Hf Hf O O O Hf O O O Hf O O Hf Hf Hf O O Hf O O Hf O O Hf O Hf C O O O Dy O Dy O O Dy Dy C O O O C O O O O O C", "tags": "1000101111101001001100001010101011101111000010000101110001101010001001101211121122121222121222211212211122211212112222212111111212112122221111221111111111111111111111", "positions_angstrom": [[10.481, 0.201, 9.934], [2.773, 7.508, 6.18], [5.548, 6.995, 6.985], [3.584, 1.217, 7.926], [2.682, 3.095, 9.6], [3.217, 6.475, 8.691], [10.198, 5.153, 10.724], [1.064, 0.233, 12.454], [2.677, 0.617, 10.354], [3.524, 7.02, 11.858], [7.636, 2.648, 9.212], [2.497, 7.604, 7.78], [1.125, 0.793, 10.927], [8.548, 8.969, 6.023], [0.393, 4.509, 6.759], [1.508, 2.852, 14.867], [6.854, 7.806, 7.497], [10.115, 5.268, 9.122], [3.49, 1.72, 9.445], [5.925, 6.357, 14.595], [9.142, 8.653, 8.593], [6.147, 5.694, 6.223], [2.276, 0.732, 5.793], [8.913, 0.657, 7.56], [1.214, 4.768, 11.146], [10.33, 0.14, 5.415], [10.189, 8.641, 12.674], [8.212, 4.478, 7.466], [10.186, 10.17, 13.123], [4.796, 1.503, 5.643], [9.019, 4.199, 11.283], [2.027, 4.667, 6.713], [3.244, 6.654, 10.282], [8.925, 0.448, 12.464], [5.032, 2.068, 9.996], [0.05, 9.358, 9.013], [6.103, 3.207, 9.413], [1.975, 7.374, 12.318], [6.306, 0.145, 12.346], [1.048, 7.058, 17.866], [6.69, 4.342, 6.924], [7.545, 0.778, 5.299], [4.416, 7.71, 6.028], [2.776, 3.269, 6.303], [7.585, 0.809, 11.646], [5.593, 3.934, 8.066], [2.401, 5.958, 5.745], [9.656, 5.201, 7.575], [9.346, 6.672, 6.964], [7.215, 2.416, 11.963], [8.824, 0.057, 6.028], [1.982, 3.363, 11.067], [0.562, 7.755, 11.624], [0.797, 8.381, 10.111], [1.202, 10.078, 6.12], [2.55, 5.073, 8.201], [4.798, 6.534, 8.345], [9.987, 6.573, 11.411], [3.062, 2.956, 12.149], [6.364, 1.635, 6.056], [6.343, 4.347, 10.514], [6.475, 1.238, 7.638], [7.476, 4.029, 11.649], [3.366, 1.736, 6.41], [7.773, 1.135, 8.622], [0.888, 9.844, 7.711], [5.478, 5.15, 13.505], [8.456, 7.984, 7.288], [6.737, 3.186, 5.811], [0.717, 2.336, 11.043], [7.691, 0.35, 10.058], [1.851, 8.677, 5.527], [4.02, 1.297, 18.521], [4.531, 2.144, 24.275], [5.372, 1.803, 20.17], [8.231, 4.62, 20.159], [1.106, 1.081, 15.95], [2.78, 0.996, 24.699], [0.746, 3.832, 18.693], [4.267, 0.303, 14.122], [2.778, 10.061, 23.172], [6.283, 10.06, 23.17], [7.964, 5.816, 15.484], [4.53, 3.397, 22.693], [3.726, 7.222, 19.736], [6.283, 8.687, 24.64], [9.781, 8.686, 24.651], [8.041, 8.649, 22.688], [4.276, 9.868, 18.852], [2.778, 6.248, 24.7], [5.919, 1.029, 17.785], [4.531, 0.672, 22.884], [9.778, 4.806, 23.176], [8.03, 5.925, 22.88], [6.281, 0.995, 24.698], [0.541, 7.939, 19.864], [8.862, 9.713, 16.4], [4.53, 7.394, 24.272], [4.481, 3.54, 20.587], [1.022, 8.648, 22.688], [8.033, 3.399, 22.691], [9.53, 9.801, 21.008], [4.655, 4.329, 18.797], [2.721, 9.898, 21.063], [1.029, 0.676, 22.883], [2.777, 4.808, 23.178], [4.529, 5.922, 22.885], [1.256, 3.351, 20.528], [6.262, 4.734, 20.878], [6.282, 3.436, 24.646], [0.403, 1.493, 19.859], [8.032, 0.675, 22.88], [7.07, 9.742, 15.633], [10.012, 0.706, 17.278], [1.029, 3.397, 22.696], [2.776, 8.688, 24.64], [6.28, 6.247, 24.699], [8.032, 2.142, 24.274], [6.28, 4.809, 23.175], [5.29, 6.194, 19.183], [4.531, 8.647, 22.688], [2.945, 2.264, 19.958], [2.551, 1.375, 17.2], [6.968, 0.852, 19.51], [5.871, 7.114, 17.628], [6.411, 9.972, 20.971], [8.266, 2.318, 19.638], [8.032, 7.394, 24.271], [6.974, 5.02, 12.795], [9.776, 3.434, 24.65], [9.837, 2.527, 18.327], [0.873, 10.01, 20.267], [1.027, 7.395, 24.272], [8.425, 6.573, 19.802], [9.777, 6.243, 24.7], [9.78, 10.056, 23.174], [9.78, 0.991, 24.701], [1.028, 5.923, 22.884], [4.446, 8.806, 20.589], [9.956, 4.433, 21.05], [2.774, 4.579, 21.084], [7.987, 8.408, 20.452], [2.78, 3.437, 24.651], [1.029, 2.142, 24.278], [3.582, 10.031, 14.881], [5.168, 3.677, 14.015], [8.699, 4.331, 18.227], [4.219, 9.046, 15.424], [5.896, 8.932, 13.653], [10.333, 2.884, 16.226], [9.737, 5.913, 17.032], [0.635, 4.854, 15.497], [2.34, 10.191, 15.057], [4.811, 2.023, 12.78], [5.704, 9.152, 17.215], [0.688, 3.621, 15.499], [6.131, 7.568, 20.514], [7.732, 9.567, 18.632], [7.707, 7.589, 14.131], [0.968, 8.022, 18.645], [4.506, 8.228, 12.217], [4.226, 5.729, 12.626], [1.277, 9.279, 18.324], [9.283, 7.955, 16.749], [10.127, 10.385, 14.757], [7.31, 6.573, 14.754]]}, "structure_after_r2SCAN": {"cell_angstrom": [10.5, 10.5, 30.0], "elements": "O Si Si O O Si Si O O Si O O Si O O O O O Si O O O O O O O O O Si O O Si O O O Si Si O O O Si O O O Si O O Si O O Si Si Si O Si O O O O Si O O Si Si Si O Si Si O O O O Hf Hf O Hf Hf O O O Hf Hf O O O O O O O O O O Hf O O O Hf Hf Hf O O O O O O Hf O Hf O O O O O O O O O Hf Hf Hf O O O Hf O O O Hf O O Hf Hf Hf O O Hf O O Hf O O Hf O Hf C O O O Dy O Dy O O Dy Dy C O O O C O O O O O C", "tags": "1000101111101001001100001010101011101111000010000101110001101010001001101211121122121222121222211212211122211212112222212111111212112122221111221111111111111111111111", "positions_angstrom": [[10.442, 0.227, 9.893], [2.773, 7.508, 6.18], [5.548, 6.995, 6.985], [3.584, 1.217, 7.926], [2.614, 3.083, 9.573], [3.217, 6.475, 8.691], [10.155, 5.169, 10.723], [0.914, 0.234, 12.439], [2.614, 0.63, 10.359], [3.428, 7.042, 11.827], [7.628, 2.647, 9.216], [2.497, 7.604, 7.78], [1.057, 0.805, 10.927], [8.548, 8.969, 6.023], [0.393, 4.509, 6.759], [0.954, 3.096, 14.521], [6.854, 7.806, 7.497], [10.115, 5.268, 9.122], [3.446, 1.718, 9.449], [5.854, 6.579, 14.429], [9.142, 8.653, 8.593], [6.147, 5.694, 6.223], [2.276, 0.732, 5.793], [8.913, 0.657, 7.56], [1.165, 4.788, 11.142], [10.33, 0.14, 5.415], [10.131, 8.617, 12.732], [8.212, 4.478, 7.466], [10.035, 10.163, 13.113], [4.796, 1.503, 5.643], [8.978, 4.21, 11.272], [2.027, 4.667, 6.713], [3.172, 6.635, 10.268], [8.791, 0.382, 12.377], [4.989, 2.088, 9.994], [0.05, 9.358, 9.013], [6.085, 3.197, 9.41], [1.884, 7.322, 12.328], [6.136, 0.22, 12.281], [0.818, 7.737, 17.427], [6.69, 4.342, 6.924], [7.545, 0.778, 5.299], [4.416, 7.71, 6.028], [2.776, 3.269, 6.303], [7.459, 0.81, 11.61], [5.593, 3.934, 8.066], [2.401, 5.958, 5.745], [9.656, 5.201, 7.575], [9.346, 6.672, 6.964], [7.178, 2.436, 11.963], [8.824, 0.057, 6.028], [1.933, 3.388, 11.043], [0.486, 7.758, 11.65], [0.764, 8.409, 10.151], [1.202, 10.078, 6.12], [2.55, 5.073, 8.201], [4.798, 6.534, 8.345], [9.903, 6.593, 11.386], [3.043, 3.047, 12.11], [6.364, 1.635, 6.056], [6.31, 4.345, 10.508], [6.475, 1.238, 7.638], [7.44, 4.049, 11.648], [3.366, 1.736, 6.41], [7.773, 1.135, 8.622], [0.888, 9.844, 7.711], [5.44, 5.254, 13.48], [8.456, 7.984, 7.288], [6.737, 3.186, 5.811], [0.677, 2.354, 11.055], [7.601, 0.338, 10.031], [1.851, 8.677, 5.527], [3.537, 1.994, 18.195], [3.945, 2.731, 23.961], [4.867, 2.438, 19.865], [7.657, 5.148, 19.871], [0.589, 1.41, 15.788], [2.194, 1.583, 24.385], [0.19, 4.461, 18.352], [3.925, 0.477, 13.885], [2.192, 10.648, 22.858], [5.697, 10.647, 22.856], [7.909, 6.111, 15.292], [3.945, 3.984, 22.379], [3.172, 7.875, 19.325], [5.697, 9.274, 24.326], [9.195, 9.273, 24.337], [7.456, 9.236, 22.374], [3.771, 10.559, 18.595], [2.192, 6.835, 24.386], [5.427, 1.618, 17.464], [3.945, 1.259, 22.57], [9.192, 5.393, 22.862], [7.444, 6.512, 22.566], [5.696, 1.582, 24.384], [0.073, 8.545, 19.383], [8.346, 10.023, 16.367], [3.944, 7.982, 23.958], [3.915, 4.139, 20.293], [0.436, 9.236, 22.374], [7.447, 3.986, 22.377], [8.98, 10.35, 20.666], [4.078, 4.89, 18.476], [2.132, 10.48, 20.75], [0.444, 1.263, 22.569], [2.191, 5.395, 22.864], [3.943, 6.509, 22.571], [0.704, 3.973, 20.21], [5.668, 5.345, 20.566], [5.696, 4.024, 24.332], [-0.126, 2.105, 19.563], [7.447, 1.262, 22.566], [6.6, 10.092, 15.48], [9.414, 1.169, 17.083], [0.443, 3.984, 22.382], [2.19, 9.275, 24.326], [5.694, 6.834, 24.385], [7.447, 2.729, 23.96], [5.694, 5.396, 22.861], [4.716, 6.766, 18.869], [3.946, 9.234, 22.374], [2.405, 2.863, 19.664], [2.003, 1.962, 16.966], [6.408, 1.414, 19.205], [5.389, 7.62, 17.324], [5.826, 10.554, 20.671], [7.72, 2.854, 19.338], [7.446, 7.982, 23.957], [6.934, 5.056, 12.779], [9.19, 4.021, 24.336], [9.293, 3.054, 18.044], [0.315, 10.59, 19.93], [0.441, 7.983, 23.959], [7.864, 7.112, 19.642], [9.191, 6.83, 24.387], [9.195, 10.644, 22.86], [9.194, 1.578, 24.387], [0.442, 6.51, 22.571], [3.871, 9.419, 20.273], [9.392, 4.988, 20.733], [2.206, 5.197, 20.763], [7.412, 8.946, 20.188], [2.194, 4.024, 24.337], [0.444, 2.729, 23.964], [3.199, 10.302, 14.704], [5.119, 3.811, 14.062], [8.2, 4.885, 17.969], [3.78, 9.27, 15.234], [5.581, 9.077, 13.614], [9.877, 3.275, 15.974], [9.577, 6.293, 16.898], [0.297, 5.174, 15.203], [2.015, 10.607, 14.979], [4.787, 2.16, 12.782], [5.139, 9.672, 17.022], [0.244, 3.943, 15.189], [5.538, 8.158, 20.182], [7.174, 10.08, 18.34], [7.537, 7.962, 14.07], [0.605, 8.676, 18.207], [4.327, 8.32, 12.094], [4.197, 5.787, 12.572], [0.863, 9.958, 17.937], [8.804, 8.288, 16.795], [9.831, 10.49, 14.708], [7.218, 6.878, 14.62]]}, "notes_on_the_results": {"known_limit": "Where our DFT code holds a lanthanide's 4f shell in the core, it uses pslibrary's PAW files with an added f projector. That projector was set by agreement with VASP, so a repeat in VASP isn't wholly independent. "}, "run_times": ["melt and quench of 2 cells with the learned potential PET-MAD, 64 runs (166 atoms): 3,417 to 6,874 s each on 4 vCPUs (AMD EPYC, Intel Xeon).", "r²SCAN relaxation in our DFT code, 124 runs (166 atoms): 164 to 922 s each on 16 vCPUs (AMD EPYC, Intel Xeon).", "HSE06 single point in our DFT code, 4 runs (166 atoms): 474 to 797 s each on 16 vCPUs (AMD EPYC, Intel Xeon)."]}